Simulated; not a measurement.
{"series": "Core levels of the products of the adsorption of NH on hydroxylated SiO₂", "what_changes": "its form and face", "about": "These values are gathered from the members' own records, and the series may have further members that aren't given here. A pair of members is compared in the methods that have both. The methods disagree on it if two put it in opposite orders, each by more than any stated margin, and it's otherwise too close to tell if one is within that margin. Signs are counted likewise. A percentage is null where the mean size is within the margin. Agreement between methods doesn't show that they're right.", "quantities": [{"quantity": "N 1s binding energy from the clean face's vacuum level, in eV", "methods_and_checks": ["Plane-wave PAW DFT in VASP 6.6.1, as the difference of total energies with and without a core hole, corrected on a surface for the hole's periodic images. Each functional takes the same structure, which r²SCAN+rVV10 in our DFT code relaxed, mostly from a learned potential's proposal. Each element's binding energies are tied to one measured line, so the functionals' agreement on their size shows little, and it's their changes between members that test them. The runs have a frozen core, and on our test molecules r²SCAN's 2p shifts of Al, Si, P and S were on average 6 to 7% larger than all-electron PySCF's, by up to 0.6 eV, and some metals' were off by as large a share or more. A small shift whose initial- and final-state parts nearly cancel can be off by a larger one. A member with unlike atoms of an element gives the sort that its note names. Unless the quantity names an element, that atom can be of another element from one member to the next, as the one that binds comes first. Outside metals each face has its own zero, its vacuum level, so a change of binding energy between faces includes that of their potentials, and spectra wouldn't show it as it stands. Members can differ in their site and coverage, and their own records have the known errors."], "members": [{"member": "α-quartz SiO₂(0001) with 9.7 geminal silanols per nm²", "note": "1s of N in NH, bonded to H, and to O and Si of the surface; its sort is unchecked against measurements", "r²SCAN": 405.74, "HSE06": 405.81, "PBEsol": 405.77}, {"member": "α-cristobalite SiO₂(101) with 4.9 single silanols per nm²", "note": "1s of N in NH2, bonded to 2 H, and to O of the surface; its sort is unchecked against measurements", "r²SCAN": 406.85, "HSE06": 406.94, "PBEsol": 406.8}, {"member": "amorphous SiO₂ with 4.1 OH per nm²", "note": "1s of N in NH2, bonded to 2 H, and to O of the surface; its sort is unchecked against measurements", "r²SCAN": 407.05, "HSE06": 407.14, "PBEsol": 407.01}], "agreement": {"margin": 0.1, "all methods": {"on_each_member's_sign": {"agree": 3, "disagree": 0}, "on_each_pair's_order": {"agree": 3, "disagree": 0}}, "HSE06 against r²SCAN": {"on_each_member's_sign": {"agree": 3, "disagree": 0}, "on_each_pair's_order": {"agree": 3, "disagree": 0}, "mean_difference": 0.0833, "mean_absolute_difference_as_percent_of_the_mean_size": 0.0, "mean_absolute_difference_in_changes_between_members_as_percent_of_their_mean_size": 1.5}, "PBEsol against r²SCAN": {"on_each_member's_sign": {"agree": 3, "disagree": 0}, "on_each_pair's_order": {"agree": 3, "disagree": 0}, "mean_difference": -0.02, "mean_absolute_difference_as_percent_of_the_mean_size": 0.0, "mean_absolute_difference_in_changes_between_members_as_percent_of_their_mean_size": 6.1}}}, {"quantity": "shift from the substrate's own line, of a surface atom that the species has changed, in eV", "methods_and_checks": ["Plane-wave PAW DFT in VASP 6.6.1, as the difference of total energies with and without a core hole, corrected on a surface for the hole's periodic images. Each functional takes the same structure, which r²SCAN+rVV10 in our DFT code relaxed, mostly from a learned potential's proposal. Each element's binding energies are tied to one measured line, so the functionals' agreement on their size shows little, and it's their changes between members that test them. The runs have a frozen core, and on our test molecules r²SCAN's 2p shifts of Al, Si, P and S were on average 6 to 7% larger than all-electron PySCF's, by up to 0.6 eV, and some metals' were off by as large a share or more. A small shift whose initial- and final-state parts nearly cancel can be off by a larger one. A member with unlike atoms of an element gives the sort that its note names. Unless the quantity names an element, that atom can be of another element from one member to the next, as the one that binds comes first. Outside metals each face has its own zero, its vacuum level, so a change of binding energy between faces includes that of their potentials, and spectra wouldn't show it as it stands. Members can differ in their site and coverage, and their own records have the known errors."], "members": [{"member": "α-quartz SiO₂(0001) with 9.7 geminal silanols per nm²", "note": "2p3/2 of surface Si bonded to 3 O, and to N of the species; its sort is unchecked against measurements", "r²SCAN": -0.34, "HSE06": -0.33, "PBEsol": -0.31}, {"member": "α-cristobalite SiO₂(101) with 4.9 single silanols per nm²", "note": "1s of surface O bonded to Si, and to N of the species; its sort is unchecked against measurements", "r²SCAN": 0.82, "HSE06": 0.85, "PBEsol": 0.92}, {"member": "amorphous SiO₂ with 4.1 OH per nm²", "note": "1s of surface O bonded to Si, and to N of the species; its sort is unchecked against measurements", "r²SCAN": 0.75, "HSE06": 0.8, "PBEsol": 0.88}], "agreement": {"margin": 0.1, "all methods": {"on_each_member's_sign": {"agree": 3, "disagree": 0}, "on_each_pair's_order": {"agree": 2, "disagree": 0, "too_close_to_tell": 1}}, "HSE06 against r²SCAN": {"on_each_member's_sign": {"agree": 3, "disagree": 0}, "on_each_pair's_order": {"agree": 2, "disagree": 0, "too_close_to_tell": 1}, "mean_difference": 0.03, "mean_absolute_difference_as_percent_of_the_mean_size": 4.7, "mean_absolute_difference_in_changes_between_members_as_percent_of_their_mean_size": 3.4}, "PBEsol against r²SCAN": {"on_each_member's_sign": {"agree": 3, "disagree": 0}, "on_each_pair's_order": {"agree": 2, "disagree": 0, "too_close_to_tell": 1}, "mean_difference": 0.0867, "mean_absolute_difference_as_percent_of_the_mean_size": 13.6, "mean_absolute_difference_in_changes_between_members_as_percent_of_their_mean_size": 8.6}}}]}